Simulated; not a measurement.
{"formula": "RhPdGe2", "space_group": "Pmc2_1", "property": "plasma frequency and Fermi velocity", "method": {"name": "r²SCAN", "program": "The DFT code and BoltzTraP2 26.3.1", "known_error": "In our tests on 28 metals, its plasma frequencies missed the measured ones by 13% in the median and were mostly too high, most of all in the magnets Fe and FeSn, at 1.7 and 2.6 times the measured."}, "notes": ["BoltzTraP2 interpolated the bands from 287 irreducible k-points. The sums over the Fermi surface are at 300 K, without spin–orbit coupling. The plasma frequency is Drude's, unscreened. All electrons are taken to have one mean free path λ, which isn't calculated. Correlations that make electrons heavier are left out."], "structure": {"cell": {"a": 3.52, "b": 6.305, "c": 5.622}, "sites": [["Rh", "2a", 0, 0.0524, 0], ["Pd", "2b", 0.5, 0.4442, 0.0035], ["Ge", "2a", 0, 0.3175, 0.3177], ["Ge", "2b", 0.5, 0.1629, 0.6931]], "relaxed_in": "r²SCAN", "starting_structure": "a calculated one from the Open Quantum Materials Database"}, "values": {"plasma_frequency_eV": 3.63, "rms_fermi_velocity_1e5_m_per_s": 4.97, "resistivity_times_mean_free_path_1e-16_ohm_m2": 21.8, "lowest_plasma_frequency_eV": 2.43, "highest_plasma_frequency_eV": 4.87, "resistivity_times_mean_free_path_along_best_axis_1e-16_ohm_m2": 14.0, "resistivity_times_mean_free_path_along_worst_axis_1e-16_ohm_m2": 39.7}, "ground_state": {"method": "r²SCAN", "program": "dft", "energy_above_hull_meV_per_atom": 0, "magnetic_order": "none"}, "notes_on_the_results": {"notes": ["The plasma frequency is 4.87 eV along a, 3.15 along c and 2.43 along b, with a root mean square of 3.63. On their own k-mesh, these sums have 0.32 states per eV and atom at the Fermi level.", "The resistivity times λ is 14.0 × 10⁻¹⁶ Ω m² along a, 24.4 along c and 39.7 along b, with a harmonic mean of 21.8."]}, "run_times": {"this_property": ["r²SCAN single point with band energies (8 atoms, 360 k-points, bands at 112 k-points): 34 s on 4 vCPUs (AMD EPYC).", "r²SCAN single point with band energies, 2 runs (8 atoms, 360 k-points): 20 s (bands at 320 k-points) and 21 s (bands at 287 k-points) on 16 vCPUs (AMD EPYC).", "BoltzTraP2, band interpolation and Boltzmann transport, 2 runs (8 atoms): 5 s (5 bands, 112 irreducible k-points) and 5 s (6 bands, 287 irreducible k-points) on 4 vCPUs (Intel Xeon).", "Together these used 14 vCPU-minutes."]}}